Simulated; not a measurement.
{"formula": "TlCdF3", "space_group": "R3c", "property": "effective masses", "method": {"name": "r²SCAN without spin–orbit coupling or phonons, as the bare bands' conductivity masses, averaged over each edge's carriers at 300 K", "program": "The DFT code and BoltzTraP2 26.3.1", "known_error": "In our tests against HSE06 with spin–orbit coupling, r²SCAN's mean masses were 8% off for the electrons of 12 semiconductors and 13% off for the holes of nine, which were mostly too light."}, "notes": ["A carrier's mass is the harmonic mean over directions.", "The distance to the next band is the least at one k-point, among the states within 0.1 eV of the edge.", "Spin–orbit coupling on its heavy atoms can change the masses markedly.", "Coordinates of k are in the reciprocal axes of the conventional cell.", "The remaining notes are on the crystal's structure and ground state.", "Without spin–orbit coupling, the gap in r²SCAN of a halide of Tl or Pb is typically about 10% too narrow.", "With spin–orbit coupling a gap in r²SCAN is usually too narrow, so it needn't be nearer the real one than the gap without."], "values": {"electron_mass_mₑ": 0.64, "electron_masses_by_direction_mₑ": {"in the ab plane": 0.66, "along c": 0.62}, "electron_density_of_states_mass_mₑ": 1.4, "effective_density_of_conduction_states_at_300_K_per_cm3": 4e+19, "conduction_bottom_at": "zone-boundary point k = (0, 0.5, 1)", "distance_to_the_next_conduction_band_eV": 1.13, "hole_mass_mₑ": 2.9, "hole_masses_by_direction_mₑ": {"in the ab plane": 3.2, "along c": 2.3}, "hole_density_of_states_mass_mₑ": 8.4, "effective_density_of_valence_states_at_300_K_per_cm3": 6.1e+20, "valence_top_at": "zone-boundary point k = (0, 0.5, 1)", "distance_to_the_next_valence_band_eV": 0.0}, "structure": {"cell": {"a": 6.246, "c": 15.04}, "sites": [["Tl", "6a", 0, 0, 0], ["Cd", "6a", 0, 0, 0.2466], ["F", "18b", 0.1157, 0.338, 0.3269]], "relaxed_in": "r²SCAN", "starting_structure": "a calculated one from the Alexandria database"}, "ground_state": {"method": "r²SCAN", "program": "dft", "energy_above_hull_meV_per_atom": 0, "magnetic_order": "none"}, "run_times": {"this_property": ["r²SCAN single point with band energies, 2 runs (10 atoms, 4×4×4 k-mesh): 12 s (bands at 44 k-points) and 21 s (bands at 98 k-points) on 4 vCPUs (Intel Xeon).", "r²SCAN single point with band energies, 4 runs (10 atoms, 4×4×4 k-mesh): from 11 s (bands at 320 k-points) to 29 s (bands at 252 k-points) on 16 vCPUs, summing to 76 s.", "BoltzTraP2, band interpolation and Boltzmann transport (10 atoms, 4 bands, 638 irreducible k-points): 24 s on 4 vCPUs (AMD EPYC).", "Together these used 24 vCPU-minutes."]}}